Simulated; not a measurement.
{"what": "Modifying a surface, as before an etch: added O, on bare TiN(100)", "coverage": "4 O atoms in the cell, which is 5.6 per nm², or 1/2 for each (1×1) cell of the unreconstructed face", "series": "The coverage changes, through 1, 2, 4, 6, 8, 12 and 16 in the cell.", "method": "Plane-wave PAW DFT in our DFT code, with a smooth cutoff centred on 570 eV, a shifted 4×4 mesh, a dipole correction, and Gaussian smearing of 0.2 eV, extrapolated to zero. Slabs and gases were relaxed in r²SCAN+rVV10. RPBE and rev-vdW-DF2 are single points on the r²SCAN+rVV10 structures and lattice, and of those only rev-vdW-DF2 has dispersion. The cell keeps the untreated lattice, so a modified layer can be strained. Energies have no zero-point, thermal or spin–orbit terms, and none is a barrier. Each slab's energy had a search for lower electronic states, spin-polarised ones included. Each gas is the lowest of a few shapes, in each functional's own lowest spin, which needn't be the measured ground state.", "starting_surface": "Ti₃₂N₃₂, over 71.4 Å². The slab was cut from the bulk crystal, with 4 atomic layers. The lowest 2 are held at the bulk's places.", "search": "Basin hopping with short anneals, on the learned potentials PET-MAD-XS and PET-MAD-S (1.6), which have no spin, tried 7,720 structures, with the added atoms on the surface, in its bonds and beneath it. From the lowest, 200 more were tried on another learned potential. The lowest structures on like materials and with other added elements were also tried here, first on a learned potential. The surface's own atoms could move, but none was added or lost. A structure didn't count if a molecule had come off, if two like added atoms had bonded, if one lay among the held atoms, or if it stood over 6 Å above the starting top. DFT calculated 8 of them and relaxed 2, with PET-MAD-S choosing the optimiser's steps. DFT ranked them without spin, apart from the few that had a search for lower states, and then tried 4 of the others again with spin. The lowest in this cell needn't be the real surface's form, nor one that it can reach.", "known_errors": "This surface's values haven't been checked against measurements. On elemental metals, r²SCAN+rVV10 overbound 14 measured adatoms by a mean 12% of their bonds (0.41 eV), and RPBE erred by 5%. Against nine measured enthalpies of reactions among main-group gases, the bare electronic energies were off by a mean 2% (0.16 eV) in r²SCAN+rVV10, 8% in RPBE, 5% in rev-vdW-DF2 and 2% in HSE06. Against four of tungsten's fluorides, which also lack spin–orbit coupling, r²SCAN+rVV10 overbound by a mean 7% (0.9 eV). Removal energies haven't been checked against measurements, and aren't etch rates. They can jump by several eV between coverages, with how well the hole heals. Of about 1,600 whose remaining atoms another calculation also reached, a fifth were over 10% lower with the rest in its lowest known form. RPBE's removal energies can be far below the others'. In one test each on Si, TiN and HfO₂, relaxing the slabs in RPBE at its own volume raised them by 1, 5 and 19% (up to 0.65 eV), which closed under a fifth of that difference. A second search, twice as hard and from another seed, ended over 0.05 eV a cell above or below the first in 3 of 78 plain overlayers, and in 33 of 76 rebuilt layers. Those 33 differed by a median 3% of the mean reaction energy (0.04 eV), and four by over 10%. On the same structures and one k-point, VASP differed from our DFT code by a mean 0.7% in both 173 reaction energies (0.01 eV) and 100 removal energies (0.03 eV). Lower structures can still have been missed. A rebuilt layer's shift of levels depends on the structure that its search ended in, which all the methods share. In 76 such layers a second search moved it by a mean 22% (0.24 eV) in r²SCAN+rVV10, and by up to 2 eV, with a change of sign. It moved 78 plain overlayers' shifts by a mean 4%, and seven of those by 0.05 to 0.5 eV. We relaxed six structures on this face again in r²SCAN+rVV10, on a slab with two more free layers. That raised their mean reaction energies by 1 to 5% (0.05 to 0.13 eV), and moved their changes of the work function by at most 4%.", "lowest_structure_in_r²SCAN+rVV10": "Back bonds broken in the cell: 12. Added atoms that lie beneath a neighbour: 0. Atoms other than H, N, O, S and halogens that lie over 1.2 Å from the starting places that they best match: 4 Ti (up to 1.9 Å).", "reaction_energies_eV (negative is downhill)": [{"reaction": "1/2 O₂(g) → O(surface)", "mean_from_the_starting_surface": {"r²SCAN+rVV10": -3.48, "RPBE": -2.93, "rev-vdW-DF2": -3.13}, "methods_on_its_sign": "they agree", "mean_from_2_to_4_in_the_cell": {"r²SCAN+rVV10": -3.83, "RPBE": -3.11, "rev-vdW-DF2": -3.37}}, {"reaction": "O(g) → O(surface)", "mean_from_the_starting_surface": {"r²SCAN+rVV10": -6.31, "RPBE": -5.82, "rev-vdW-DF2": -6.21}, "methods_on_its_sign": "they agree"}, {"reaction": "H₂O(g) → O(surface) + H₂(g)", "mean_from_the_starting_surface": {"r²SCAN+rVV10": -0.99, "RPBE": -0.57, "rev-vdW-DF2": -0.71}, "methods_on_its_sign": "they agree"}], "taking_off_an_atom": {"about": "The energy to take one atom of the surface into the gas, alone or with ligands from within 5 Å. PET-MAD-S ranked up to 12 unlike atoms that have enough within that reach, mostly with only their own and the nearest others, and DFT relaxed what the easiest of those left behind. That had no further search, so each value is an upper bound on its reaction's energy in this cell. A lone atom was taken from a modified site. Bonds and moves are net changes, since a like atom can drop into the hole. Only these products were tried.", "from_this_surface": [{"leaves_as": "Ti(g)", "its_unpaired_electrons_in_r²SCAN+rVV10": 4, "energy_eV": {"r²SCAN+rVV10": 11.77, "RPBE": 10.72, "rev-vdW-DF2": 12.06}, "methods_on_the_sign": "they agree", "bonds_cut": {"Ti–O": 2, "Ti–N": 2}, "atoms_tried": 1, "largest_move_of_the_rest_Å": 0.16}, {"leaves_as": "TiO₂(g)", "its_unpaired_electrons_in_r²SCAN+rVV10": 0, "energy_eV": {"r²SCAN+rVV10": 10.36, "RPBE": 8.47, "rev-vdW-DF2": 9.77}, "methods_on_the_sign": "they agree", "bonds_cut": {"Ti–N": 2, "Ti–O": 2}, "its_ligands": "It had 2 of its 2 ligands already.", "atoms_tried": 2, "largest_move_of_the_rest_Å": 0.11}, {"leaves_as": "NO(g)", "its_unpaired_electrons_in_r²SCAN+rVV10": 1, "energy_eV": {"r²SCAN+rVV10": 6.56, "RPBE": 5.1, "rev-vdW-DF2": 5.56}, "methods_on_the_sign": "they agree", "bonds_cut": {"Ti–N": 4, "Ti–O": 2}, "net_bonds_gained_by_the_rest": {"Ti–O": 1, "Ti–N": 9}, "its_ligands": "It had none of its 1 ligand, and took 1 from other atoms.", "atoms_tried": 1, "largest_move_of_the_rest_Å": 2.97}], "from_the_starting_surface": [{"leaves_as": "Ti(g)", "its_unpaired_electrons_in_r²SCAN+rVV10": 4, "energy_eV": {"r²SCAN+rVV10": 8.52, "RPBE": 8.07, "rev-vdW-DF2": 9.17}, "methods_on_the_sign": "they agree", "bonds_cut": {"Ti–N": 5}, "atoms_tried": 1, "largest_move_of_the_rest_Å": 0.13}]}, "the_modified_layer": {"about": "All in r²SCAN+rVV10, as means over each group. For the surface's own atoms, two numbers are the values before and after the modification. Bonds are judged by distance. A back bond joins two of the starting surface's atoms, other than H and terminal groups, and counts as broken once it's 25% longer or another atom has gone into it. ICOHP (more negative for a stronger covalent bond, and not a bond energy) and the bond order ICOBI come from our DFT code's own, still provisional projection, and compare only between bonds of the same elements. Bader's charges are left out where their basins are in doubt. Löwdin's depend on the projection, and show only trends.", "added_atoms": [{"atoms": "4 O, bonded to 2 Ti", "height_over_those_Å": 1.02, "Bader_charge_e": -1.13, "Löwdin_charge_e": -0.65, "O–Ti": {"length_Å": 1.811, "ICOHP_eV": -6.2, "ICOBI": 0.96}}], "lowest_and_highest_added_atom_over_the_starting_top_Å": [1.99, 1.99], "mean_distance_to_the_nearest_like_added_atom_Å": {"O": 2.99}, "the_surface's_atoms": [{"atoms": "4 Ti, bonded to 2 O of the added atoms", "rise_Å": 1.12, "Bader_charge_e": [1.84, 2.14], "change_of_Löwdin_charge_e": 0.3, "back_bonds_an_atom": {"before": 5.0, "kept": 2.0, "broken": 3.0}, "kept_back_bonds": {"to": "N", "length_Å": [2.118, 1.914], "ICOHP_eV": [-3.39, -5.3], "ICOBI": [0.551, 0.879]}}], "broken_back_bonds_in_the_cell": 12}, "levels_eV": {"work_function_before_and_after": {"r²SCAN+rVV10": [2.8, 4.69], "RPBE": [2.63, 4.5], "rev-vdW-DF2": [3.19, 4.93]}, "its_change": {"r²SCAN+rVV10": 1.89, "RPBE": 1.86, "rev-vdW-DF2": 1.74}}, "other_structures": {"others_that_r²SCAN+rVV10_relaxed_to_within_0.01_to_0.2_eV_a_cell": 1}, "structure": {"about": "Relaxed in r²SCAN+rVV10, in Cartesian Å, and without its 32 deepest atoms.", "cell": [[8.449, 0.0, 0.0], [0.0, 8.449, 0.0], [0.0, 0.0, 26.0]], "added": ["O 0.00 0.00 10.37", "O 2.12 2.11 10.37", "O 6.34 6.34 10.37", "O 4.23 4.23 10.37"], "others": ["Ti 5.28 5.28 9.35", "Ti 7.39 7.40 9.35", "Ti 1.06 1.06 9.35", "Ti 3.17 3.17 9.35", "N 2.20 8.36 8.32", "N 4.31 2.03 8.32", "N 6.42 4.14 8.32", "N 0.09 6.25 8.32", "N 2.03 4.31 8.32", "N 4.14 6.42 8.32", "N 6.25 0.09 8.32", "N 8.36 2.20 8.32", "Ti 6.34 2.11 8.18", "Ti 8.45 4.22 8.18", "Ti 4.22 0.00 8.18", "Ti 2.11 6.34 8.18", "N 0.00 4.22 6.25", "N 2.11 6.34 6.25", "N 4.22 0.00 6.25", "N 6.34 2.11 6.25", "Ti 6.40 8.38 6.23", "Ti 0.07 2.05 6.23", "Ti 2.05 0.07 6.23", "Ti 2.18 4.16 6.23", "Ti 4.16 2.18 6.23", "Ti 6.27 4.29 6.23", "Ti 8.38 6.40 6.23", "Ti 4.29 6.27 6.23", "N 8.45 8.45 6.19", "N 2.11 2.11 6.19", "N 4.22 4.22 6.19", "N 6.34 6.34 6.19"]}, "run_times": ["r²SCAN+rVV10 relaxation of the starting surface in our DFT code, with other functionals' single points (64 atoms): 906 s on 16 vCPUs (AMD EPYC).", "r²SCAN+rVV10 relaxations of a gas in our DFT code, with other functionals' single points, 7 runs (1 to 3 atoms): 29 to 800 s each on 8 vCPUs (AMD EPYC).", "relaxations with the treatment undone, on the learned potential PET-MAD-S (1.6): 26 s on 32 vCPUs (Intel Xeon 6975P-C).", "r²SCAN+rVV10 relaxations of the surfaces that products leave behind, in our DFT code, with other functionals' single points, 2 runs (63 to 66 atoms): 399 to 1,997 s each on 32 vCPUs (AMD EPYC).", "basin hopping on the learned potentials PET-MAD-XS and PET-MAD-S (1.6), 2 runs (68 atoms): 591 to 603 s each on 16 vCPUs (AMD EPYC, Intel Xeon).", "random changes to structures, with no calculation: 7 s on 4 vCPUs (AMD EPYC).", "relaxations with a learned potential, and not DFT, 3 runs (68 atoms): 1 to 24 s each on one shared H100.", "r²SCAN+rVV10 relaxations of a coverage's candidates in our DFT code, with other functionals' single points, 2 runs (68 atoms): 932 to 986 s each on 32 vCPUs (AMD EPYC, Intel Xeon)."]}